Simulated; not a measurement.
{"material": "amorphous Ge₁₆Se₈₄", "family": "selector and phase-change alloys", "design": {"base": "Se", "second": "Ge", "second_percent": 16, "third": null, "third_percent": 0, "fourth": null, "fourth_percent": 0}, "nominal_atomic_percent": {"Ge": 16.0, "Se": 84.0}, "method": "One cell of this glass, which learned potentials quenched from the melt and DFT then relaxed. One cell's values scatter about the glass's. The melts were cooled under a load, which was chosen to bring six trial glasses near their measured densities. So fast a quench leaves more disorder than a real glass has, and the composition may really crystallise or unmix. VASP then calculated the cells in r²SCAN+rVV10 at one k-point, without spin. A cell counts as relaxed if no force is over 0.15 eV/Å. A learned potential proposes how the ions follow a strain or a field, and directions in which it slides are pinned. That can leave one cell's modulus a fifth too high. The moduli are Voigt's averages, an upper bound. Neighbours are counted within 0.4 Å of the sum of their covalent radii but not across four-membered rings, and their means are over the atoms. The mean bond length averages each kind of bond's median. The formation energy is from the elements' crystals and molecules, whose runs had their own cutoff and k-meshes, with no correction. The electrons' responses are plain r²SCAN's. The spectrum is of independent electrons on a finer mesh, with the empty bands raised by HSE06's shift. Tauc's line is fitted where α is 100,000 to 400,000 per cm. The index is at 1550 nm, from that spectrum alone. The index leaves out the defects' absorption, below the Tauc gap or under 0.25 eV in r²SCAN. A nearly gapless cell's index can be a fifth from the others'.", "check_against_measurements": {"summary": "Against measurements on chalcogenide films and glasses, this method's mean error, and its root-mean-square error in a change, were: density 3% low and 4% (32 cases, and 1 with no value); Young's modulus 14% low and 20% (32 cases); index 7% high and 11% (18 cases); dielectric constant κ 4% high and 24% (8 cases, and 2 with no value); Tauc gap 22% low and 29% (27 cases). Over amorphous materials of all sorts, they were 1% high and 2% for 50 bond lengths, and 1% high and 13% for 53 coordination numbers. Between like materials the Tauc gap did no better than predicting no change. There were too few cases to judge dielectric constant κ. No formation energy or thermal conductivity was compared.", "properties": {"density": {"bar": "met", "least_change_taken_as_resolved": "10%"}, "Young's modulus": {"bar": "missed, with an error in a change of 20%, against a bar of 13% and 44% for predicting no change", "least_change_taken_as_resolved": "22%"}, "refractive index": {"bar": "missed, with an error in a change of 11%, against a bar of 3.5% and 22% for predicting no change", "least_change_taken_as_resolved": "13%"}, "mean bond length": {"bar": "missed, with an error in a change of 2.7% among films, against a bar of 2% and 22% for predicting no change", "least_change_taken_as_resolved": "4%"}, "mean coordination number": {"bar": "missed, with an error in a change of 13% (15% among films), against a bar of 10% and 69% for predicting no change", "least_change_taken_as_resolved": "17%"}}, "failed": {"Tauc gap, between like materials": "an error in a change of 29%, against a bar of 9% and 24% for predicting no change"}}, "atoms_in_the_cell": {"Ge": 16, "Se": 84}, "density_g_per_cm3": 4.23, "youngs_modulus_gpa": 12.723, "mean_coordination": 2.32, "mean_bond_length_angstrom": 2.375, "formation_energy_ev_per_atom": -0.058, "static_dielectric_constant": 7.97, "refractive_index": 2.545, "tauc_gap_ev": 1.675, "bulk_modulus_gpa": 11.214, "shear_modulus_gpa": 4.853, "electronic_dielectric_constant": 6.483, "hse06_gap_between_levels_at_gamma_ev": 1.945, "failures": [], "structure_from_the_learned_potential": {"cubic_cell_side_angstrom": 14.453, "positions_angstrom": {"Ge": [[11.034, 2.504, 4.568], [10.216, 13.824, 5.812], [14.372, 7.408, 0.235], [8.988, 3.876, 14.41], [8.625, 10.915, 5.553], [3.6, 12.242, 11.716], [8.674, 9.573, 12.531], [10.779, 6.577, 8.829], [11.378, 5.975, 1.467], [13.184, 9.115, 9.661], [6.27, 8.369, 6.431], [1.998, 1.261, 0.68], [3.382, 1.407, 7.943], [11.507, 3.158, 9.816], [9.694, 12.44, 14.114], [1.056, 10.631, 10.985]], "Se": [[1.37, 4.869, 12.235], [4.894, 7.811, 0.903], [6.026, 3.655, 11.858], [2.278, 13.337, 0.437], [11.322, 1.283, 6.599], [9.326, 6.974, 2.072], [1.552, 12.931, 10.749], [3.529, 7.253, 4.005], [13.757, 0.709, 3.198], [8.894, 7.335, 11.766], [12.156, 7.032, 13.95], [12.844, 14.283, 9.385], [13.493, 3.26, 8.542], [10.861, 0.858, 10.17], [9.357, 10.896, 10.68], [12.87, 8.609, 6.398], [6.71, 5.925, 3.861], [6.406, 9.625, 0.933], [8.213, 6.178, 0.168], [4.607, 13.057, 6.072], [9.115, 12.401, 7.361], [1.311, 5.402, 9.934], [9.869, 4.562, 4.818], [11.646, 4.063, 11.992], [12.559, 6.902, 10.325], [0.258, 9.774, 0.488], [7.19, 2.473, 0.666], [13.719, 0.499, 12.9], [7.839, 13.261, 0.933], [11.052, 3.636, 1.089], [8.394, 0.13, 4.525], [1.371, 12.512, 3.964], [5.987, 6.003, 6.178], [3.529, 4.284, 0.436], [13.268, 10.241, 2.256], [1.01, 9.325, 9.006], [8.609, 8.648, 6.176], [9.871, 4.372, 8.615], [4.84, 0.688, 5.04], [5.518, 1.869, 6.964], [9.27, 3.66, 12.054], [6.595, 11.535, 4.5], [1.747, 2.503, 6.567], [11.349, 13.654, 0.829], [5.69, 1.647, 10.702], [13.367, 13.08, 14.257], [0.159, 14.091, 5.186], [2.13, 2.159, 2.905], [10.118, 10.131, 14.337], [2.718, 13.612, 7.488], [13.254, 10.362, 11.673], [4.357, 10.925, 8.554], [5.234, 9.506, 4.582], [11.867, 10.063, 7.916], [2.94, 10.018, 12.306], [4.027, 3.582, 2.613], [12.856, 6.268, 3.293], [3.359, 1.659, 10.32], [4.752, 5.167, 8.818], [14.324, 2.112, 0.012], [14.406, 1.535, 9.838], [11.817, 12.453, 4.726], [3.804, 2.167, 13.883], [0.36, 5.902, 2.041], [7.408, 0.531, 13.811], [0.274, 10.429, 4.091], [2.337, 7.914, 5.91], [8.9, 7.961, 9.428], [2.989, 8.554, 2.004], [9.78, 1.23, 2.983], [3.162, 6.739, 9.602], [11.576, 6.611, 6.591], [5.416, 12.297, 10.137], [6.454, 10.268, 13.132], [5.529, 8.858, 8.679], [6.585, 5.267, 10.24], [4.29, 13.469, 13.649], [7.79, 3.906, 3.789], [0.867, 6.143, 6.375], [2.733, 4.598, 6.266], [9.16, 12.967, 11.827], [13.279, 2.917, 3.817], [10.176, 11.077, 3.755], [1.636, 7.046, 13.102]]}}, "structure_relaxed_by_dft": {"cubic_cell_side_angstrom": 14.518, "positions_angstrom": {"Ge": [[11.251, 2.25, 4.434], [9.839, 13.806, 5.616], [14.374, 7.826, 0.371], [9.24, 3.952, 14.403], [7.866, 11.044, 5.565], [3.835, 12.22, 11.603], [8.666, 9.591, 12.6], [10.802, 6.873, 8.7], [11.498, 6.05, 1.519], [13.222, 9.52, 9.328], [5.896, 8.223, 6.671], [2.01, 1.101, 0.468], [4.382, 1.549, 8.344], [11.504, 3.318, 9.68], [9.747, 12.482, 14.208], [1.184, 10.958, 10.491]], "Se": [[1.215, 5.053, 13.133], [5.37, 7.202, 1.002], [6.169, 4.294, 12.272], [2.118, 13.269, 14.511], [11.322, 0.925, 6.443], [9.379, 6.857, 2.199], [2.047, 13.199, 10.347], [3.644, 6.406, 4.079], [13.838, 0.26, 3.326], [9.034, 7.394, 11.746], [12.217, 7.257, 14.128], [12.262, 14.308, 9.443], [13.344, 3.051, 8.203], [10.603, 1.2, 10.397], [9.418, 10.948, 10.778], [12.638, 8.984, 6.195], [6.964, 5.792, 4.336], [6.377, 9.356, 0.989], [8.41, 6.232, 0.162], [5.163, 14.338, 5.306], [8.503, 12.658, 7.202], [0.847, 4.778, 10.799], [10.387, 4.435, 4.828], [11.926, 4.3, 11.814], [12.724, 7.273, 10.007], [0.303, 10.158, 0.621], [7.384, 2.572, 0.566], [13.625, 0.71, 12.862], [7.913, 13.375, 0.952], [11.317, 3.733, 0.965], [8.275, 0.392, 4.237], [1.711, 12.53, 4.653], [5.972, 5.858, 6.56], [3.461, 4.185, 0.486], [13.714, 10.655, 2.632], [0.93, 9.731, 8.47], [8.16, 8.893, 6.484], [9.83, 4.681, 8.681], [5.167, 2.165, 5.318], [6.31, 2.498, 7.362], [9.544, 4.025, 12.034], [5.635, 11.357, 4.822], [2.405, 2.883, 8.272], [11.615, 13.441, 0.816], [6.755, 2.411, 10.971], [13.396, 13.11, 13.85], [14.452, 13.819, 5.438], [2.445, 1.698, 2.781], [10.054, 10.152, 14.442], [3.798, 14.012, 7.226], [13.484, 10.802, 11.317], [4.875, 11.118, 8.442], [4.864, 9.081, 4.667], [11.756, 10.507, 7.737], [2.863, 10.065, 11.911], [4.346, 3.058, 2.357], [12.922, 6.273, 3.386], [4.755, 1.184, 10.664], [4.312, 5.353, 9.325], [14.306, 1.942, 0.217], [14.145, 1.168, 9.417], [11.112, 12.149, 4.48], [3.548, 2.282, 13.599], [0.448, 6.36, 2.17], [7.456, 0.566, 13.872], [0.744, 10.399, 4.36], [2.229, 7.157, 5.767], [8.903, 8.17, 9.454], [3.187, 7.428, 1.887], [9.972, 1.106, 2.773], [2.228, 6.375, 9.826], [11.226, 7.077, 6.367], [5.878, 11.953, 10.373], [6.366, 10.018, 13.249], [4.797, 8.737, 8.72], [5.991, 6.119, 10.775], [4.334, 13.25, 13.687], [8.1, 3.815, 4.339], [0.723, 5.301, 5.974], [2.067, 3.431, 5.946], [9.233, 13.032, 11.93], [13.531, 2.536, 3.77], [9.213, 11.119, 3.575], [1.486, 7.382, 13.216]]}}, "run_times": ["melt and quench on a learned NEP in LAMMPS, and an anneal on PET-MAD-S 1.6, 6 runs (100 atoms): 1,034 to 1,225 s each on 4 vCPUs (AMD EPYC).", "r²SCAN+rVV10 relaxation in VASP, 6 runs (100 atoms): 461 to 2,660 s each on 16 vCPUs (AMD EPYC, Intel Xeon).", "r²SCAN response to a field in VASP, 4 runs (100 atoms): 1,039 to 2,802 s each on 16 vCPUs (AMD EPYC, Intel Xeon).", "r²SCAN+rVV10 force constants in VASP, 4 runs (100 atoms): 502 to 746 s each on 16 vCPUs (AMD EPYC, Intel Xeon).", "r²SCAN+rVV10 elastic constants in VASP, 6 runs (100 atoms): 768 to 1,265 s each on 16 vCPUs (AMD EPYC, Intel Xeon).", "HSE06 levels in VASP, 4 runs (100 atoms): 193 to 287 s each on 16 vCPUs (AMD EPYC, Intel Xeon).", "r²SCAN optical spectrum in VASP, 4 runs (100 atoms): 425 to 730 s each on 16 vCPUs (AMD EPYC, Intel Xeon)."]}